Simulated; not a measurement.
{"formula": "AgCoCr4Se8", "space_group": "F-43m", "property": "relaxed structure and formation energy", "method": {"name": "r²SCAN", "program": "dft", "known_error": "On magnetic metals in our tests, it missed measured formation enthalpies by 0.08 eV per atom and volumes by 2% on average. Its competing phases and elements may have used any of our builds. Put on one zero, their energies agreed within 0.13 meV per atom in nine of ten, but about one magnetic run in fifty ended in another state."}, "notes": ["A learned potential took the relaxation's first steps, and DFT finished it. No distortion of lower symmetry was looked for, except any that an order of spins or orbitals brings, so the crystal may be unstable against one.", "The hull is built from a list of measured and predicted phases of these elements, in the same method. Most of those were relaxed by a learned potential and then loosely by DFT, which in a few left the potential's cell as it was.", "In our tests the cohesive energies of 22 transition metals missed by 0.4 eV per atom on average, and a compound carries its elements' errors in proportion.", "The states at the Fermi level are averaged over about 0.1 eV.", "A label such as Se1 counts that element's sites, in the structure's order.", "Our list of phases has no other structure of this formula, so none was compared.", "Without a U, r²SCAN can turn an insulating sulfide or selenide with moments into a metal, as r²SCAN did GaV₄S₈ in our tests, though most such metals had no gap in HSE06 either.", "r²SCAN can give a metal moments that are too large, or that the real one lacks, and can choose the wrong order."], "caution": "Some of these results are doubtful; see the notes after them.", "structure": {"cell": {"a": 10.556}, "sites": [["Ag", "4a", 0, 0, 0], ["Co", "4c", 0.25, 0.25, 0.25], ["Cr", "16e", 0.6254, 0.6254, 0.6254], ["Se", "16e", 0.3821, 0.3821, 0.3821], ["Se", "16e", 0.8617, 0.8617, 0.8617]], "relaxed_in": "r²SCAN", "before_relaxation": {"source": "a calculated one, made by putting other elements into a structure from the Materials Project or the Crystallography Open Database and relaxing it with the learned potential PET-OMat", "space_group": "F-43m", "cell": {"a": 10.577}, "sites": [["Ag", "4a", 0, 0, 0], ["Co", "4c", 0.25, 0.25, 0.25], ["Cr", "16e", 0.6254, 0.6254, 0.6254], ["Se", "16e", 0.3819, 0.3819, 0.3819], ["Se", "16e", 0.8612, 0.8612, 0.8612]]}}, "values": {"formation_energy_eV_per_atom": -0.675, "energy_above_hull_meV_per_atom": 7, "cohesive_energy_eV_per_atom": 3.66, "band_gap_eV": 0.0, "states_at_fermi_level_per_eV_per_atom": 0.45, "unenhanced_sommerfeld_coefficient_mJ_per_K2_per_mol_of_atoms": 1.05, "density_g_per_cm3": 5.68, "volume_Å3_per_atom": 21.01, "magnetic_order": "ferrimagnetic", "kind_of_order_is_decided_in_this_method": true, "net_moment_μB_per_formula_unit": 8.78, "dimensions_of_bonding": 3, "is_polar": false, "nearest_neighbours_Å": {"Co–Se": 2.42, "Cr–Se": 2.5, "Ag–Se": 2.53}, "neighbours": {"Ag": "4 Se at 2.53 Å [AgSe₄ tetrahedron]", "Co": "4 Se at 2.42 Å [CoSe₄ tetrahedron]", "Cr": "6 Se (3 at 2.50 and 3 at 2.57 Å) [CrSe₆ octahedron, angles 84 to 95°]", "Se1": "1 Co at 2.42 Å and 3 Cr at 2.57 Å", "Se2": "3 Cr at 2.50 Å and 1 Ag at 2.53 Å"}, "shortest_distances_of_other_pairs_Å": {"Cr–Cr": 3.72}, "lowest_mixture_of_other_formulas": [{"formula": "AgCr2Se4", "space_group": "Fd-3m", "share_of_atoms": 0.5, "formation_energy_eV_per_atom": -0.652, "structure_is_by_analogy": true}, {"formula": "CoCr2Se4", "space_group": "Fd-3m", "share_of_atoms": 0.5, "formation_energy_eV_per_atom": -0.711, "structure_is_from": "our own calculations"}], "energy_above_that_mixture_meV_per_atom": 7}, "notes_on_the_results": {"notes": ["Through its 4 Se, Ag shares corners with 12 Cr. Through its 4 Se, Co shares corners with 12 Cr. Through its 6 Se, Cr shares edges with 6 Cr, and corners with 3 Ag and 3 Co.", "The formation energy is relative to fcc Ag, ferromagnetic fcc Co (lower in r²SCAN than its usual form), antiferromagnetic bcc Cr and trigonal Se.", "The Co ions lie on a symmetry axis and, by a rough count from the net moment, may have their d level partly filled, and no run started from a Jahn–Teller distortion that alternates from ion to ion. So r²SCAN could have missed a gap that needs such a distortion, or an order of the orbitals or charges.", "Its Fermi level lies about 0.4 eV below a gap of about 0.4 eV, with 1 hole between them for every 14 atoms."]}, "run_times": {"relaxation_and_ground_state": ["The learned potential PET-OMat, first guess at the structure, which DFT may not use (14 atoms): 14 s on 4 vCPUs (AMD EPYC).", "r²SCAN single point, 4 runs (14 atoms): from 15 s (3×3×3 k-mesh, spin-polarised) to 25 s (6×6×6 k-mesh, spin-polarised, light settings) on 4 vCPUs (AMD EPYC), summing to 79 s.", "r²SCAN single point, 10 runs (spin-polarised): from 18 s (14 atoms, 7×7×7 k-mesh) to 1.9 min (28 atoms, 108 k-points, light settings) on 16 vCPUs (AMD EPYC), summing to 8.7 min.", "r²SCAN relaxation, 2 runs (14 atoms, 5×5×5 k-mesh, spin-polarised): 21 s (4 steps) and 23 s (5 steps) on 16 vCPUs (AMD EPYC).", "r²SCAN single point with band energies, 4 runs (14 atoms, 7×7×7 k-mesh, spin-polarised): from 27 s (bands at 10 k-points) to 37 s (bands at 58 k-points) on 16 vCPUs (AMD EPYC), summing to 2.1 min.", "Together these used 3.2 vCPU-hours."]}}